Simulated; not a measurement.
{"formula": "CsCaNpCl6", "space_group": "P-31c", "property": "Bader charges", "method": {"name": "r²SCAN+U (U = 1 eV on Np), with Bader's analysis of the density", "program": "our DFT code", "known_error": "In our tests on over 100 crystals, our DFT code's and VASP's mean charges of an element differed by 0.01 e in the median, and by about 0.3 e at most, in perchlorates, where our DFT code's match a calculation with all the electrons."}, "notes": ["A Bader charge is not an oxidation state: in a salt it's usually smaller, and in an alloy it also counts how the atoms share the space.", "Our own script averages the atoms' charges, and gives any maximum of the density on a bond between two like atoms of a non-metal or metalloid to those atoms.", "The values leave out spin–orbit coupling.", "The remaining notes are on the crystal's structure and ground state.", "The ground state's moments on neptunium are the spins alone, without the orbital moments that spin–orbit coupling brings. The real moments on neptunium, and their order, may be quite different, or they may vanish.", "With spin–orbit coupling a gap in r²SCAN+U is usually too narrow, so it needn't be nearer the real one than the gap without.", "r²SCAN+U can choose the wrong magnetic order, or give one to a crystal that really has none."], "caution": "The crystal's structure or ground state is in some doubt; see the notes after the results.", "values": {"mean_charges_e": {"Cs": 0.91, "Ca": 1.6, "Np": 2.12, "Cl": -0.77}, "mean_basin_volumes_Å3": {"Cs": 40.4, "Ca": 13.2, "Np": 21.6, "Cl": 36.9}}, "structure": {"cell": {"a": 7.278, "c": 14.944}, "sites": [["Cs", "2b", 0, 0, 0], ["Ca", "2c", "1/3", "2/3", 0.25], ["Np", "2d", "2/3", "1/3", 0.25], ["Cl", "12i", -0.0028, 0.3742, 0.6476]], "relaxed_in": "r²SCAN+U (U = 1 eV on Np)", "starting_structure": "a calculated one from the Alexandria database"}, "ground_state": {"method": "r²SCAN+U", "program": "our DFT code", "energy_above_hull_meV_per_atom": 49, "magnetic_order": "ferromagnetic", "kind_of_order_is_decided_in_this_method": false}, "notes_on_the_results": {"notes": ["The basins leave out 14% of the cell, where the density is under 0.001 electrons per bohr³.", "The remaining notes are on the crystal's structure and ground state.", "The magnetic order is undecided, since the lowest states are too close to rank with confidence. The spins lie 7.3 Å or more apart and hardly couple, so they would be paramagnetic at all but the lowest temperatures."]}, "run_times": {"this_property": ["Our DFT code, r²SCAN+U single point with Bader charges (18 atoms, 75 k-points, spin-polarised): 37 s on 16 vCPUs (Intel Xeon)."]}}